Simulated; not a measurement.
{"film": "amorphous Ta₂O₅", "guest": "Ge", "charge": "+4", "method": "Plane-wave PAW DFT in our DFT code, at Γ, in fixed periodic cells with one added atom of the guest. Many starts were proposed by a learned potential, and r²SCAN found every structure here, with a cutoff of 330 eV, coarse grids and a held total spin. Energies are single points at those structures, with a free spin and the program's search for lower electronic states, in r²SCAN, r²SCAN+rVV10 and PBEsol at 570 eV, and in HSE06 and DD-PBE0 at 510 eV. (The cutoffs are smooth, and the program's warnings quote their upper ends, 10% higher.) Another method may prefer another site, spin or path than r²SCAN's. DD-PBE0 is PBE0 with 1/ε∞ of exact exchange, here 0.23. A full shell with a wide gap was tested for a magnetic state only in r²SCAN. There is no spin–orbit coupling, and no thermal or zero-point term. A cell's highest filled and lowest empty Kohn–Sham levels are given where they lie at the guest, shifted for its images, which can put them outside the gap.", "cells": "The film is modelled by 6 periodic cells, with no surface, which were chosen from 8 for a low energy and a wide gap. First the learned potential PET-MAD-S 1.6 quenched them from the melt at a median rate of about 70 K/ps, with springs to keep hot anions from pairing. r²SCAN, in an earlier build of our DFT code, then aged each by keeping whichever of over 100 local disturbances lowered it, and r²SCAN+rVV10 relaxed it to zero stress. This record uses 3 of them.", "check_against_measurements": "This film and charge haven't been checked. In the method's main check, which it missed, singly charged ions' barriers in SiO₂ and As₂Se₃ were about a quarter too low. Six looser comparisons were from 56% too low to 31% too high, and four disputed or doubtful measurements were missed by factors of 2 to 9.", "known_errors": "Cells' barriers scatter by a median 21% of their mean. A missed chain leaves a barrier too high, and a missed site too low. Searched twice as hard from another seed, 11 barriers under 2.8 eV moved by a mean of 7% (37% at worst). Higher ones are usually too high: 11 moved by a mean of 12% (39% at worst), mostly downwards. The RPA, at r²SCAN's structures, differed from 113 full shells' barriers by a mean of 4%, and VASP's r²SCAN from 14 barriers by 1%. In cells four times as large, 9 barriers at charge +1 moved by a mean of 1.4%, and 3 other saddles weren't found again. Real films have rarer and deeper traps, and other defects, than a few small cells do.", "film_alone": {"atoms_in_a_cell": {"O": 75, "Ta": 30}, "density_g_per_cm3": 7.82, "r²SCAN_permittivity_at_Γ_as_a_median_of_three_cells": {"static": 22.33, "optical": 4.35}, "gap_at_Γ_eV": {"r²SCAN": 3.74, "r²SCAN+rVV10": 3.73, "PBEsol": 3.27, "HSE06": 4.81, "DD-PBE0": 5.39}}, "definitions": "A cell's barrier is the highest top on the lowest chain of hops found that takes the guest from its lowest site to a site at least 10 Å away, and counts from the lowest site. The search, in r²SCAN, pulled the guest from the low sites in many directions, ran elastic bands between some of them, converged the saddles that mattered, and relaxed to both sides of each. The other methods were run only at the first site and r²SCAN's one or two highest tops, so they can miss their own highest. It's that atom's own barrier, with no field and no other defect. The charge is the whole cell's, and the barrier has no correction for its images. The film's strain energy is that of its atoms as they stand, with the guest taken away, over the untouched film. Its lasting change compares the last site with the first, each emptied and relaxed. Two of the film's atoms count as bonded up to 0.33 Å over their covalent radii's sum, unless both are Si, Ge, B or P and they share two or more N, O or C neighbours. A bond is listed as broken or made only if their distance also changes by over 0.5 Å, and a metal's contacts with metals, Si or Ge aren't listed.", "this_charge's_mean_energy_over_the_stablest_at_mid-gap_eV": {"r²SCAN": 0.0, "HSE06": 0.0}, "mean_barrier_eV": {"r²SCAN": 3.03, "r²SCAN+rVV10": 3.03, "PBEsol": 2.76, "HSE06": 3.08, "DD-PBE0": 3.07}, "methods_spread_percent_of_r²SCAN's": 11, "methods_agree_on_the_cells'_order": true, "rates": {"about": "log₁₀ of the rate a second of such a move, from each method's mean barrier, with an assumed prefactor of 10¹³ a second, no field, and the film and the charge unchanged. An error of 0.2 eV is 1.5 powers of ten at 400 °C.", "100 °C": {"r²SCAN": -27.9, "r²SCAN+rVV10": -27.9, "PBEsol": -24.3, "HSE06": -28.6, "DD-PBE0": -28.5, "r²SCAN's_slowest_and_fastest_cells": [-31.7, -22.7]}, "400 °C": {"r²SCAN": -9.7, "r²SCAN+rVV10": -9.7, "PBEsol": -7.7, "HSE06": -10.1, "DD-PBE0": -10.0, "r²SCAN's_slowest_and_fastest_cells": [-11.8, -6.8]}}, "by_cell": {"cell 1": {"search": "6 paths that a learned potential proposed, 298 pulls and 12 bands met 159 sites and 38 converged saddles, in 11,018 force calls, of which the last 3,755 gained little or nothing.", "barrier_eV": {"r²SCAN": 2.64, "r²SCAN+rVV10": 2.65, "PBEsol": 2.41, "HSE06": 2.69, "DD-PBE0": 2.69}, "r²SCAN": {"lowest_site": {"film's_bonds_changed": {"broken": {"Ta–O": 2}, "made": {"Ta–O": 3}}, "neighbours_Å": "O 1.74, O 1.75, O 1.75, O 1.77", "guest's_Bader_charge_e": 2.53, "cell's_moment_μB": 0, "film's_strain_energy_eV": 7.7, "atoms_within_3.6_Å_of_the_guest_xyz": "O -0.22 -1.70 -0.28; O -1.20 0.81 0.99; O 1.62 0.39 0.55; O -0.43 1.03 -1.38; O 1.99 0.24 -2.08; O 0.54 -0.10 2.92; Ta -1.65 2.50 -0.34; O 0.25 3.03 0.18; O -0.51 -1.09 -2.95; Ta -1.26 0.34 3.00; Ta -1.26 -2.39 -1.92; Ta 3.21 0.53 -0.72; Ta 0.40 0.77 -3.22; Ta 2.44 0.31 2.54; O -2.44 -0.99 2.36"}, "highest_top": {"distance_from_the_lowest_site_Å": 6.8, "film's_bonds_changed_since_then": {"broken": {"Ta–O": 3}, "made": {"Ta–O": 2}}, "neighbours_Å": "O 1.76, O 1.79, O 1.79, O 1.80", "guest's_Bader_charge_e": 2.42, "cell's_moment_μB": 0, "lowest_empty_level": {"over_the_film's_valence_edge_eV": 2.78, "share_on_the_guest": 0.32}, "film's_strain_energy_eV": 8.03, "atoms_within_3.6_Å_of_the_guest_xyz": "O 0.76 -1.31 0.90; O -1.05 -1.21 -0.79; O -0.63 1.20 -1.18; O 1.32 1.15 0.42; O 2.50 -0.63 -1.07; O -2.56 0.80 1.16; Ta -0.65 -2.79 0.67; Ta 1.49 2.24 -1.25; Ta 2.83 -0.56 0.82; O -1.76 -1.61 1.96; Ta -1.83 -0.37 -2.55; Ta -2.30 2.20 -0.31; O -1.22 3.00 1.00; O 2.16 -0.44 2.72; O 0.01 -0.57 -3.48; O -3.24 0.68 -1.34"}, "hops": [{"top_eV": 2.0, "neighbours_at_the_top_Å": "O 1.70, O 1.70, O 1.73", "next_site_eV": 0.95, "neighbours_there_Å": "O 1.81, O 1.82, O 1.85, O 1.86, O 1.99", "guest_moves_Å": 3.0, "film's_largest_move_Å": 1.1, "lesser_sites_passed": 3}, {"top_eV": 2.58, "neighbours_at_the_top_Å": "O 1.76, O 1.79, O 1.89, O 1.95, O 2.16, O 2.19", "next_site_eV": 1.79, "neighbours_there_Å": "O 1.77, O 1.79, O 1.79, O 1.83, O 1.98", "guest_moves_Å": 4.3, "film's_largest_move_Å": 0.9, "lesser_sites_passed": 5}, {"top_eV": 2.64, "neighbours_at_the_top_Å": "O 1.76, O 1.79, O 1.79, O 1.80", "next_site_eV": 1.77, "neighbours_there_Å": "O 1.82, O 1.83, O 1.86, O 1.87, O 1.88", "guest_moves_Å": 1.5, "film's_largest_move_Å": 0.9, "lesser_sites_passed": 1}, {"top_eV": 2.5, "neighbours_at_the_top_Å": "O 1.75, O 1.80, O 1.81, O 1.88, O 2.44", "next_site_eV": 1.44, "neighbours_there_Å": "O 1.77, O 1.80, O 1.83, O 1.83, O 1.94", "guest_moves_Å": 2.5, "film's_largest_move_Å": 1.1, "lesser_sites_passed": 2}, {"top_eV": 2.24, "neighbours_at_the_top_Å": "O 1.79, O 1.81, O 1.87, O 1.87, O 1.88", "next_site_eV": 1.82, "neighbours_there_Å": "O 1.78, O 1.80, O 1.86, O 1.88, O 1.90", "guest_moves_Å": 0.9, "film's_largest_move_Å": 1.2, "lesser_sites_passed": 1}, {"top_eV": 2.38, "neighbours_at_the_top_Å": "O 1.75, O 1.75, O 1.76, O 1.81", "next_site_eV": 1.46, "neighbours_there_Å": "O 1.77, O 1.79, O 1.80, O 1.82, O 1.92", "guest_moves_Å": 1.9, "film's_largest_move_Å": 1.6, "lesser_sites_passed": 1}], "film's_bonds_changed_at_the_end": {"broken": {"Ta–O": 7}, "made": {"Ta–O": 6}}, "lasting_change_in_the_film_eV": 1.02}}, "cell 2": {"search": "32 paths that a learned potential proposed, 794 pulls and 25 bands met 470 sites and 128 converged saddles, in 36,251 force calls, of which the last 5,490 gained little or nothing. It had gone on from a lower site that was found after it first ended.", "barrier_eV": {"r²SCAN": 3.13, "r²SCAN+rVV10": 3.12, "PBEsol": 2.84, "HSE06": 3.2, "DD-PBE0": 3.19}, "r²SCAN": {"lowest_site": {"film's_bonds_changed": {"broken": {"Ta–O": 14}, "made": {"Ta–O": 16}}, "neighbours_Å": "O 1.71, O 1.72, O 1.74, O 1.79", "guest's_Bader_charge_e": 2.57, "cell's_moment_μB": 0, "film's_strain_energy_eV": 8.95, "atoms_within_3.6_Å_of_the_guest_xyz": "O 0.26 1.49 0.79; O -1.18 -0.01 -1.24; O -0.30 -1.31 1.10; O 1.53 -0.28 -0.89; Ta 1.45 -1.82 -2.03; O 0.58 -3.07 -1.08; O 1.42 2.66 -1.54; Ta 0.85 3.28 0.46; Ta -1.47 -0.14 -3.15; O 0.31 -0.96 -3.35; Ta -0.14 -2.15 2.77; O 1.55 -1.02 2.99; O -3.34 0.07 1.25"}, "highest_top": {"distance_from_the_lowest_site_Å": 7.3, "film's_bonds_changed_since_then": {"broken": {"Ta–O": 17}, "made": {"Ta–O": 15}}, "neighbours_Å": "O 1.74, O 1.75, O 1.82, O 1.87", "guest's_Bader_charge_e": 2.4, "cell's_moment_μB": 0, "film's_strain_energy_eV": 8.5, "atoms_within_3.6_Å_of_the_guest_xyz": "O 1.42 0.60 0.80; O -1.26 -0.48 -1.11; O -0.77 1.64 0.18; O 0.97 -1.49 -0.57; O -0.98 -1.88 1.64; O 0.90 1.04 -2.35; Ta -2.27 1.20 -1.16; Ta 0.57 -2.81 0.92; Ta 0.33 2.48 1.73; Ta 0.92 -1.05 -2.72; O -0.34 0.98 2.90; Ta 3.21 -0.43 0.25; O 2.81 -0.14 -1.64; O -3.04 0.92 0.79; O 2.35 -1.92 1.39; O -1.46 1.73 -2.72; O -1.20 -3.38 -0.25; O -0.31 -2.43 -2.63"}, "hops": [{"top_eV": 2.6, "neighbours_at_the_top_Å": "O 1.82, O 1.82, O 1.84, O 2.01, O 2.02", "next_site_eV": 1.24, "neighbours_there_Å": "O 1.79, O 1.81, O 1.83, O 1.96, O 1.98, O 2.26", "guest_moves_Å": 3.0, "film's_largest_move_Å": 2.1, "lesser_sites_passed": 6}, {"top_eV": 2.09, "neighbours_at_the_top_Å": "O 1.79, O 1.80, O 1.82, O 1.89, O 1.98", "next_site_eV": 1.58, "neighbours_there_Å": "O 1.78, O 1.80, O 1.80, O 1.87, O 1.99", "guest_moves_Å": 0.3, "film's_largest_move_Å": 1.1}, {"top_eV": 2.44, "neighbours_at_the_top_Å": "O 1.81, O 1.82, O 1.82, O 1.99, O 2.04, O 2.23", "next_site_eV": 0.93, "neighbours_there_Å": "O 1.75, O 1.76, O 1.78, O 1.84, O 2.08", "guest_moves_Å": 2.2, "film's_largest_move_Å": 1.0, "lesser_sites_passed": 2}, {"top_eV": 2.84, "neighbours_at_the_top_Å": "O 1.70, O 1.76, O 1.76, O 1.86, O 2.23", "next_site_eV": 1.61, "neighbours_there_Å": "O 1.74, O 1.75, O 1.80, O 1.84, O 2.13", "guest_moves_Å": 2.2, "film's_largest_move_Å": 1.0}, {"top_eV": 3.13, "neighbours_at_the_top_Å": "O 1.74, O 1.75, O 1.82, O 1.87", "next_site_eV": 1.58, "neighbours_there_Å": "O 1.78, O 1.80, O 1.83, O 1.85, O 1.88", "guest_moves_Å": 3.0, "film's_largest_move_Å": 1.2, "lesser_sites_passed": 2}, {"top_eV": 2.69, "neighbours_at_the_top_Å": "O 1.68, O 1.70, O 1.71", "next_site_eV": 0.8, "neighbours_there_Å": "O 1.81, O 1.82, O 1.85, O 1.85, O 1.97", "guest_moves_Å": 2.8, "film's_largest_move_Å": 1.2, "lesser_sites_passed": 2}], "film's_bonds_changed_at_the_end": {"broken": {"Ta–O": 19}, "made": {"Ta–O": 16}}, "lasting_change_in_the_film_eV": 0.36}}, "cell 3": {"search": "9 paths that a learned potential proposed, 474 pulls and 20 bands met 329 sites and 66 converged saddles, in 22,809 force calls, of which the last 4,835 gained little or nothing.", "barrier_eV": {"r²SCAN": 3.31, "r²SCAN+rVV10": 3.31, "PBEsol": 3.03, "HSE06": 3.34, "DD-PBE0": 3.33}, "r²SCAN": {"lowest_site": {"film's_bonds_changed": {"broken": {"Ta–O": 3}, "made": {"Ta–O": 2}}, "neighbours_Å": "O 1.78, O 1.79, O 1.82, O 1.86, O 1.96", "guest's_Bader_charge_e": 2.57, "cell's_moment_μB": 0, "film's_strain_energy_eV": 8.23, "atoms_within_3.6_Å_of_the_guest_xyz": "O -0.50 0.56 1.61; O 1.02 1.36 -0.56; O 1.51 -0.91 0.44; O -0.69 -1.59 -0.67; O -1.20 0.76 -1.35; O 1.13 -0.60 -2.38; Ta 0.46 1.49 -2.39; O -2.51 -1.50 1.42; Ta 0.23 -2.35 -2.27; O 2.19 0.72 2.38; O -0.19 -1.83 2.81; Ta -1.76 -0.51 2.82; Ta 2.59 -2.34 0.62"}, "highest_top": {"distance_from_the_lowest_site_Å": 6.3, "film's_bonds_changed_since_then": {"broken": {"Ta–O": 3}, "made": {"Ta–O": 7}}, "neighbours_Å": "O 1.68, O 1.74, O 1.80, O 1.85", "guest's_Bader_charge_e": 2.5, "cell's_moment_μB": 0, "film's_strain_energy_eV": 9.66, "atoms_within_3.6_Å_of_the_guest_xyz": "O -0.65 -0.54 -1.45; O -0.03 1.32 1.13; O 1.79 0.18 -0.12; O -0.02 -1.60 0.93; O -0.53 1.96 -1.68; O -2.60 0.75 0.59; Ta 2.17 -1.73 0.52; O 2.14 -0.47 2.22; Ta -1.59 0.61 -2.66; Ta -1.69 2.32 1.39; O 1.80 -2.45 -1.09; Ta 2.23 1.54 1.80; Ta -1.40 -2.82 1.68"}, "hops": [{"top_eV": 3.27, "neighbours_at_the_top_Å": "O 1.77, O 1.80, O 1.92, O 1.92, O 2.12, O 2.18", "next_site_eV": 1.93, "neighbours_there_Å": "O 1.89, O 1.91, O 1.92, O 1.92, O 1.95, O 1.99", "guest_moves_Å": 5.5, "film's_largest_move_Å": 1.4, "lesser_sites_passed": 7}, {"top_eV": 3.3, "neighbours_at_the_top_Å": "O 1.78, O 1.78, O 1.84, O 1.84, O 2.41", "next_site_eV": 1.98, "neighbours_there_Å": "O 1.81, O 1.82, O 1.83, O 1.84, O 1.90", "guest_moves_Å": 2.0, "film's_largest_move_Å": 0.6, "lesser_sites_passed": 1}, {"top_eV": 3.31, "neighbours_at_the_top_Å": "O 1.68, O 1.74, O 1.80, O 1.85", "next_site_eV": 1.98, "neighbours_there_Å": "O 1.74, O 1.74, O 1.75, O 1.76", "guest_moves_Å": 2.9, "film's_largest_move_Å": 1.0, "lesser_sites_passed": 1}, {"top_eV": 3.15, "neighbours_at_the_top_Å": "O 1.72, O 1.73, O 1.74, O 1.77", "next_site_eV": 1.93, "neighbours_there_Å": "O 1.79, O 1.79, O 1.88, O 1.89, O 1.92", "guest_moves_Å": 1.6, "film's_largest_move_Å": 1.2, "lesser_sites_passed": 2}, {"top_eV": 3.3, "neighbours_at_the_top_Å": "O 1.72, O 1.81, O 1.84, O 2.00, O 2.14", "next_site_eV": 1.91, "neighbours_there_Å": "O 1.71, O 1.80, O 1.84, O 1.88, O 1.92", "guest_moves_Å": 2.4, "film's_largest_move_Å": 1.3, "lesser_sites_passed": 6}, {"top_eV": 3.25, "neighbours_at_the_top_Å": "O 1.71, O 1.74, O 1.84, O 1.95, O 2.18", "next_site_eV": 2.98, "neighbours_there_Å": "O 1.69, O 1.73, O 1.78, O 1.90", "guest_moves_Å": 1.3, "film's_largest_move_Å": 1.3}], "film's_bonds_changed_at_the_end": {"broken": {"Ta–O": 6}, "made": {"Ta–O": 9}}, "lasting_change_in_the_film_eV": -0.78}}}, "doubts": ["Some of these results are doubtful; see the notes after them."], "notes_on_the_results": {"doubts": ["In cell 1 the guest leaves the film damaged, so a lower way probably exists, which may be a collective one."]}, "run_times": ["further relaxations at one charge, in r²SCAN at the searches' cutoff, in our DFT code, 3 runs (106 atoms): 1,556 to 2,518 s each on 8 vCPUs (AMD EPYC).", "a stretch of the search for hops, in r²SCAN at the searches' cutoff, in our DFT code, 9 runs (106 atoms): 546 to 7,411 s each on 16 vCPUs (AMD EPYC, AMD EPYC 9755, Intel Xeon 6975P-C).", "searches for saddles and their ends with a learned potential, and not DFT, 8 runs (106 atoms): 592 to 936 s each on one shared H100.", "saddles from proposed paths, in r²SCAN at the searches' cutoff, in our DFT code, 3 runs (106 atoms): 2,368 to 6,455 s each on 8 vCPUs (AMD EPYC, Intel Xeon).", "bands that could complete a lower chain, in r²SCAN at the searches' cutoff, in our DFT code, 5 runs (106 atoms): 27 to 48 s each on one H100.", "single points in r²SCAN, with the search for lower states, in our DFT code, 13 runs (105 to 106 atoms): 133 to 988 s each on 8 vCPUs (AMD EPYC, AMD EPYC 9755, Intel Xeon).", "single points in r²SCAN, then r²SCAN+rVV10, then PBEsol, with the search for lower states, in our DFT code, 8 runs (106 atoms): 146 to 270 s each on 8 vCPUs (AMD EPYC, AMD EPYC 9755).", "single points in HSE06, then DD-PBE0, with the search for lower states, in our DFT code, 8 runs (106 atoms): 17 to 21 s each on one H100.", "relaxations of the film with the guest taken out, in r²SCAN at the searches' cutoff, in our DFT code, 4 runs (105 atoms): 231 to 623 s each on 4 vCPUs (AMD EPYC 9755).", "a stretch of the search for hops, in r²SCAN at the searches' cutoff, in our DFT code, 5 runs (106 atoms): 297 to 947 s each on one H100.", "saddles from proposed paths, in r²SCAN at the searches' cutoff, in our DFT code (106 atoms): 211 s on one H100."]}